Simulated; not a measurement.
{"formula": "K4GeSe4", "space_group": "P-43n", "property": "point defect", "of": {"defect": "Se vacancy", "site": ["Se", "24i", 0.0984, 0.3472, 0.614]}, "method": {"name": "HSE06 supercell at one k-point, with the atoms held where r²SCAN+rVV10 left them after a search in PBEsol, and corrected for its size", "program": "VASP 6.6.1, with our DFT code for the band gap and the permittivities, and pydefect 0.10.1 for the correction", "known_error": "Seven anion vacancies' levels were 0.5 eV from measured ones on average."}, "notes": ["The remaining notes are on the crystal's structure and ground state.", "The gap in r²SCAN+rVV10 is typically 20 to 30% too narrow, by our tests."], "caution": "Some of these results are doubtful; see the notes after them.", "structure": {"cell": {"a": 13.19}, "sites": [["K", "8e", 0.1498, 0.1498, 0.1498], ["K", "24i", 0.089, 0.3507, 0.8677], ["Ge", "2a", 0, 0, 0], ["Ge", "6c", 0.25, 0.5, 0], ["Se", "8e", 0.3969, 0.3969, 0.3969], ["Se", "24i", 0.0984, 0.3472, 0.614]], "relaxed_in": "r²SCAN+rVV10", "starting_structure": "a calculated one from the Materials Project"}, "values": {"host_band_gap_eV": 3.23, "stable_charges": [2, 1, 0], "further_charges_may_be_stable": true, "transition_levels": [{"charges": "+2/+1", "above_valence_band_eV": 0.72, "below_conduction_band_eV": 2.51}, {"charges": "+1/0", "above_valence_band_eV": 1.21, "below_conduction_band_eV": 2.02}]}, "ground_state": {"method": "r²SCAN+rVV10", "program": "our DFT code", "energy_above_hull_meV_per_atom": 0, "magnetic_order": "none"}, "notes_on_the_results": {"notes": ["Charges from +2 to 0 were calculated, in a supercell of 72 atoms whose images lie 13.2 Å apart. There, at one mean-value k-point, away from Γ, VASP relaxed six defect structures with PBEsol, and then, with r²SCAN+rVV10, the best at each charge that the defect held. A relaxation stops, often at its first step in the second functional, once it is predicted to gain under 4 meV more in the first or 8 meV in the second, and that gain is counted. One that runs out of steps may have up to 50 meV left. The size correction (after Kumagai and Oba) uses a static permittivity of 6.6. Of two sites it is on the one that is lowest at a charge of +2, by 0.03 eV in PBEsol. Its other charges were started only there, and on another site its levels may differ.", "VASP then ran HSE06 on three of the defect's structures and on the perfect cell, with the atoms held. Those are the states that were stable in r²SCAN or might become so, and the hybrid hasn't tested any other charge. The valence-band top is the perfect cell's highest level, moved by r²SCAN's step from its k-point to the true top, and the gap of 3.2 eV is HSE06's by our DFT code.", "As the Fermi level rises through the gap, the defect's charge goes from +2 to +1, then 0. (+2/+1) lies 0.72 eV above the valence-band top and 2.51 eV below the conduction-band bottom. (+1/0) lies 1.21 eV above the valence-band top and 2.02 eV below the conduction-band bottom. No negative state was found to be stable in the gap.", "Counting from the valence-band top, the study from r²SCAN+rVV10's energies, in the same gap, has (+2/+1) at 0.53 eV; (+1/0) at 1.12 eV.", "At a charge of +2, its nearest Ge (at first 2.36 Å away) moves about 0.5 Å outwards. At a charge of +1, with one unpaired electron and 93% of the atoms' spin on one Ge and three Se, its nearest Ge (at first 2.36 Å away) moves about 0.1 Å inwards. At a charge of 0, its nearest Ge (at first 2.36 Å away) moves about 0.4 Å inwards.", "No run was made at a negative charge, since the search stops where PBEsol shows no level of the defect's own for more electrons, so such a state isn't ruled out.", "In the study in r²SCAN, the last hole at a charge of +2 is bound hardly more deeply, if at all, than one that traps itself in the perfect crystal, which gains 0.50 eV with its self-interaction avoided. So it may belong or pass to the host, and that charge may not be stable. HSE06 often makes so wide a gap too narrow, by a few tenths of an eV or, in the widest, by over 2 eV, so levels may lie further from one edge or both than is given, and one just inside the true gap may be missed."]}, "run_times": {"this_property": ["Our DFT code, r²SCAN single point (72 atoms, 4 k-points): 59 s on 4 vCPUs (Intel Xeon).", "Our DFT code, r²SCAN single point (72 atoms, 3×3×3 k-mesh): 55 s on 16 vCPUs (Intel Xeon).", "Our DFT code, r²SCAN single point with band energies, 4 runs (72 atoms): from 40 s (4 k-points, bands at 7 k-points) to 63 s (4 k-points, bands at 6 k-points) on 16 vCPUs (Intel Xeon), summing to 3.5 min.", "Our DFT code, HSE06 single point with band energies (72 atoms, 4 k-points, bands at 1 k-point): 46 min on 32 vCPUs (Intel Xeon).", "Our DFT code, r²SCAN DFPT Γ-point phonons, permittivity and Born charges with their ground state (72 atoms, 2×2×2 k-mesh, 4×4×4 k-mesh for the field's response in a reduced basis): 2.3 h on 32 vCPUs (Intel Xeon).", "pydefect, finite-size charge corrections, 9 runs: 2 to 3 s each on 4 vCPUs, summing to 20 s.", "Its runs, timed or not, include those on the perfect crystal, and the semilocal search for the defect's structures."]}}